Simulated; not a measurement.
{"formula": "Ba2SrWO6", "space_group": "R-3", "property": "point defect", "of": {"defect": "O vacancy"}, "method": {"name": "r²SCAN supercell at one k-point, searched from several starting structures in PBEsol, corrected for its size, and set against HSE06's band edges", "program": "VASP 6.6.1, with our DFT code for the band edges and the permittivity, and pydefect 0.10.1 for the correction", "known_error": "Seven anion vacancies' levels were 0.6 eV from measured ones on average; formation energies were 0.5 eV off for Schottky and Frenkel pairs, nearly all in halides, and a like calculation of neutral oxygen vacancies was 0.8 eV off."}, "notes": ["Charges from +2 to 0 were calculated, in a supercell of 60 atoms whose images lie 10.4 Å apart. There, at one mean-value k-point, away from Γ, VASP relaxed six defect structures with PBEsol, and then, with r²SCAN, the best at each charge that the defect held. A relaxation stops, often at its first step in the second functional, once it is predicted to gain under 4 meV more in the first or 8 meV in the second, and that gain is counted. One that runs out of steps may have up to 50 meV left. The size correction (after Kumagai and Oba) uses a static permittivity of 21 to 43 by axis.", "Only the nearest neighbours are listed, so longer bonds may be left out. In such a compound of W, HSE06's gap may be too wide as well as too narrow, and the levels' depths err with it. The edges' error also passes into the formation energies of charged states, and of those with a shallow or localised carrier.", "The remaining notes are on the crystal's structure and ground state.", "In a wide-gap oxide of Ti, V, Nb, Ta, Mo or W, the gap in r²SCAN is typically 0 to 15% below the measured edge of absorption, by our tests."], "caution": "Some of these results are doubtful; see the notes after them.", "structure": {"cell": {"a": 6.125, "c": 14.634}, "sites": [["Ba", "6c", 0, 0, 0.2525], ["Sr", "3a", 0, 0, 0], ["W", "3b", 0, 0, 0.5], ["O", "18f", 0.0444, 0.4612, 0.2426]], "relaxed_in": "r²SCAN", "starting_structure": "a calculated one from the Materials Project"}, "values": {"host_band_gap_eV": 4.44, "stable_charges": [2, 1, 0], "further_charges_may_be_stable": true, "transition_levels": [{"charges": "+2/+1", "above_valence_band_eV": 3.52, "below_conduction_band_eV": 0.92, "kind": "electron localised at the defect"}, {"charges": "+1/0", "above_valence_band_eV": null, "below_conduction_band_eV": null}], "formation_energy_with_fermi_level_at_valence_band_top_eV": {"+2": -6.12, "+1": -2.6, "0": null}, "formation_energy_with_fermi_level_in_mid_gap_eV": -1.68, "growth_for_these_energies": {"favours_the_defect": "most", "chemical_potentials_from_elements_at_0_K_eV": {"O": -4.32}, "in_equilibrium_with": ["elemental W", "solid BaO from the Materials Project", "solid SrO from the Materials Project"]}, "opposite_growth": {"chemical_potentials_from_elements_at_0_K_eV": {"O": -1.1}, "in_equilibrium_with": ["O₂ gas at 1000 K and 1 bar"], "adds_to_formation_energy_eV": 3.22}, "unpaired_electrons": {"+2": 0, "+1": 1}, "capture_of_a_carrier": {"charge_before": 1, "captures": "hole", "zero_phonon_line_eV": 3.52, "relaxation_energy_eV": 0.89, "mean_phonon_energy_meV": 77, "huang_rhys_factor": 11.6, "classical_barrier_to_nonradiative_capture_eV": 1.92, "emission_peak_if_radiative_eV": 2.62, "emission_width_at_300_K_eV": 0.65}}, "ground_state": {"method": "r²SCAN", "program": "our DFT code", "energy_above_hull_meV_per_atom": 0, "magnetic_order": "none"}, "notes_on_the_results": {"notes": ["Aligned by the mean electrostatic potential, HSE06's valence-band top lies 0.72 eV below r²SCAN's, and its conduction-band bottom 0.36 eV above r²SCAN's, whose gap is 3.36 eV with the supercell's settings. These values leave out spin–orbit coupling, which narrows the ground state's gap by 0.02 eV. Unless it is said below, a deep level stays put while those edges move, so its depth changes by that edge's shift.", "At the level (+2/+1) the electron is localised on a single W (one with 5 O neighbours). Its energy is taken from the orbital that it fills, in the distorted cell with that orbital empty, since r²SCAN would spread it out, and moves with the conduction-band bottom from r²SCAN to HSE06. The level (+1/0) isn't given: a further electron may well be held like the one before it, but this method can't show how deeply. It isn't known whether the defect can turn negative.", "At a charge of +2, one O atom nearby moves 1.0 Å, to lie between two empty sites, and then has 1 W at 1.86 Å, 1 Sr at 2.56 Å and 1 Ba at 2.75 Å, while one other O atom moves 0.6 Å towards the site. At a charge of +1 the defect has the localised electron. 72% of its orbital is on one W, with 15% in all on two O nearby. The W's 5 bonds to O, of 1.83 to 1.91 Å, lengthen by between 0.01 and 0.10 Å.", "At a charge of 0 it or the atoms near it can rearrange, but the best such structure that was found misses being stable by 0.06 eV where it comes nearest: its nearest W (at first 1.93 Å away) moves about 0.05 Å outwards.", "At a charge of +1 the defect can capture a hole from the valence-band top, which frees 3.52 eV. The atoms then move, by 3.0 amu^½ Å in mass-weighted distance, and give 0.89 eV to phonons, so the emission peaks at 2.62 eV. Of that relaxation, 0.30 eV is the correction for the cell's size, mostly for the ions' polarisation beyond it. The motion and its forces are only those within the cell. By the forces that set off that motion, the phonons' mean energy is 77 meV, and so the Huang–Rhys factor is 12. That makes the band 0.62 eV wide at half its height in the cold, and 0.65 eV at 300 K. The two states' parabolas cross 1.9 eV up, which is the classical barrier to capture without light. Any error in HSE06's gap passes into these energies. Stiff modes rule the phonons' mean energy, so the Huang–Rhys factor is a lower bound. The hole is taken from its band's edge, though by this method it first traps itself in this crystal, by 0.90 eV, which would lower the zero-phonon line by as much. In our tests in GaN, this method's emission peaks were 0.15 to 0.9 eV too low.", "These further numbers aren't settled. By r²SCAN's own states, at +2, +1 and 0, without the trapped one, (+1/0) lies 0.29 eV below the conduction-band bottom.", "By this method an electron also traps itself in the perfect crystal, by 0.29 eV, so no more than the rest of its depth binds it to the defect.", "These numbers aren't settled, and are only for information. With the Fermi level at the valence-band top, the formation energy came out at 1.82 eV or less at a charge of 0. A bound isn't a run's energy, but that of the next charge with a weakly bound carrier added.", "O₂ is taken as no richer than at 1000 K and 1 bar, and all else is at 0 K. With the Fermi level less than 3.06 eV above the valence-band top its energy is below zero, so it would form until it had pushed the Fermi level back.", "Another form of this crystal is 1 meV per atom lower, so this one may be unstable to a distortion that this supercell can't hold."]}, "run_times": {"this_property": ["Our DFT code, r²SCAN single point (10 atoms, 4×4×4 k-mesh): 7 s on 4 vCPUs (AMD EPYC).", "Our DFT code, HSE06 single point with band energies (10 atoms, 3×3×3 k-mesh, bands at 2 k-points): 21 s on 16 vCPUs (AMD EPYC).", "Our DFT code, r²SCAN single point with band energies (10 atoms, 5×5×5 k-mesh, bands at 4 k-points): 6 s on 4 vCPUs (AMD EPYC).", "Our DFT code, r²SCAN DFPT Γ-point phonons, permittivity and Born charges with their ground state (10 atoms, 4×4×4 k-mesh, further k-points of its own for the field's response): 17 s on 16 vCPUs (AMD EPYC).", "pydefect, finite-size charge corrections, 9 runs: 2 to 4 s each on 4 vCPUs (AMD EPYC), summing to 22 s.", "Its runs, timed or not, include those on the perfect crystal, and any on an element, but not those behind its hull of competing phases."]}}